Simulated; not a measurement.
{"formula": "ZrIr3B4", "space_group": "P6_3/m", "property": "plasma frequency and Fermi velocity", "method": {"name": "r²SCAN", "program": "The DFT code and BoltzTraP2 26.3.1", "known_error": "In our tests on 28 metals, its plasma frequencies missed the measured ones by 13% in the median and were mostly too high, most of all in the magnets Fe and FeSn, at 1.7 and 2.6 times the measured."}, "notes": ["BoltzTraP2 interpolated the bands from 140 irreducible k-points. The sums over the Fermi surface are at 300 K, without spin–orbit coupling. The plasma frequency is Drude's, unscreened. All electrons are taken to have one mean free path λ, which isn't calculated. Correlations that make electrons heavier are left out."], "values": {"plasma_frequency_eV": 3.08, "rms_fermi_velocity_1e5_m_per_s": 3.46, "resistivity_times_mean_free_path_1e-16_ohm_m2": 19.1, "lowest_plasma_frequency_eV": 2.41, "highest_plasma_frequency_eV": 4.11, "resistivity_times_mean_free_path_along_best_axis_1e-16_ohm_m2": 11.5, "resistivity_times_mean_free_path_along_worst_axis_1e-16_ohm_m2": 28.3}, "structure": {"cell": {"a": 7.585, "c": 3.527}, "sites": [["Zr", "2c", "1/3", "2/3", 0.25], ["Ir", "6h", 0.3309, 0.074, 0.25], ["B", "2b", 0, 0, 0], ["B", "6h", 0.4474, 0.3967, 0.25]], "relaxed_in": "r²SCAN", "starting_structure": "a calculated one from the Materials Project"}, "ground_state": {"method": "r²SCAN", "program": "dft", "energy_above_hull_meV_per_atom": 4, "magnetic_order": "none"}, "notes_on_the_results": {"notes": ["The plasma frequency is 2.41 eV in the ab plane and 4.11 along c, with a root mean square of 3.08.", "The resistivity times λ is 28.3 × 10⁻¹⁶ Ω m² in the ab plane and 11.5 along c, with a harmonic mean of 19.1."]}, "run_times": {"this_property": ["r²SCAN single point with band energies, 3 runs (16 atoms, 297 k-points): from 6 s (bands at 56 k-points) to 15 s (bands at 320 k-points) on 16 vCPUs (AMD EPYC), summing to 32 s.", "BoltzTraP2, band interpolation and Boltzmann transport, 2 runs (16 atoms, 4 bands): 3 s (56 irreducible k-points) and 3 s (140 irreducible k-points) on 4 vCPUs (AMD EPYC).", "Together these used 8.9 vCPU-minutes."]}}